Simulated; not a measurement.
{"formula": "TlAgHfS3", "space_group": "P2_1/m", "property": "relaxed structure and formation energy", "method": {"name": "r²SCAN", "program": "our DFT code", "known_error": "On compounds other than oxides and halides in our tests, it missed measured formation enthalpies by 0.06 eV per atom and volumes by 1.6% on average. Its competing phases and elements may have used any of our builds. Put on one zero, their energies agreed within 0.13 meV per atom in nine of ten, but about one magnetic run in fifty ended in another state."}, "notes": ["A learned potential took the relaxation's first steps, and DFT finished it. No distortion of lower symmetry was looked for, except any that an order of spins or orbitals brings, so the crystal may be unstable against one.", "The values with spin–orbit coupling rest on a further run, with no atom moved. All the others leave it out. In our tests on six compounds, our DFT code and VASP differed by 0.01 eV per atom on average in the coupling's effect on the formation energy.", "The hull is built from a list of measured and predicted phases of these elements, in the same method. Most of those were relaxed by a learned potential and then loosely by DFT, which in a few left the potential's cell as it was.", "In our tests the cohesive energies of 22 transition metals missed by 0.4 eV per atom on average, and a compound carries its elements' errors in proportion.", "Without spin–orbit coupling, which lowers free atoms of Tl, Pb, Bi and Po, the cohesive energy is too high.", "A label such as S1 counts that element's sites, in the structure's order.", "Our list of phases has no other structure of this formula, so none was compared.", "r²SCAN puts Cu's and Ag's filled d levels too high, so such a compound's gap is typically 0.6 to 1.1 eV too narrow, and can close."], "structure": {"cell": {"a": 7.929, "b": 3.785, "c": 9.856, "beta": 109.16}, "sites": [["Tl", "2e", 0.2256, 0.25, 0.1979], ["Ag", "2e", 0.4464, 0.25, 0.8903], ["Hf", "2e", 0.81, 0.25, 0.3469], ["S", "2e", 0.3948, 0.25, 0.628], ["S", "2e", 0.7713, 0.25, 0.0838], ["S", "2e", 0.9534, 0.25, 0.626]], "relaxed_in": "r²SCAN", "before_relaxation": {"source": "a calculated one from the Open Quantum Materials Database", "space_group": "P2_1/m", "cell": {"a": 7.983, "b": 3.787, "c": 9.918, "beta": 109.75}, "sites": [["Tl", "2e", 0.2306, 0.25, 0.202], ["Ag", "2e", 0.4424, 0.25, 0.8883], ["Hf", "2e", 0.8117, 0.25, 0.3452], ["S", "2e", 0.3923, 0.25, 0.6273], ["S", "2e", 0.7725, 0.25, 0.0827], ["S", "2e", 0.9525, 0.25, 0.6247]]}}, "values": {"formation_energy_eV_per_atom": -1.063, "energy_above_hull_meV_per_atom": 9, "cohesive_energy_eV_per_atom": 4.43, "band_gap_eV": 1.38, "gap_is_direct": false, "least_direct_gap_eV": 1.46, "density_g_per_cm3": 6.98, "volume_Å3_per_atom": 23.29, "magnetic_order": "none", "formation_energy_with_spin_orbit_eV_per_atom": -1.033, "band_gap_with_spin_orbit_eV": 1.38, "least_direct_gap_with_spin_orbit_eV": 1.45, "dimensions_of_bonding": 3, "is_polar": false, "nearest_neighbours_Å": {"Ag–S": 2.48, "Hf–S": 2.51, "Tl–S": 3.2}, "neighbours": {"Tl": "7 S at 3.20 to 3.49 Å, 2 Ag at 3.55 Å and 2 Tl at 3.79 Å [1 more S at 4.00 Å]", "Ag": "4 S (1 at 2.48, 2 at 2.63 and 1 at 2.65 Å), 2 Ag at 2.79 Å, 2 Hf at 3.17 Å and 2 Tl at 3.55 Å", "Hf": "6 S at 2.51 to 2.62 Å, 2 Ag at 3.17 Å and 2 Hf at 3.79 Å [HfS₆ octahedron, angles 81 to 104°]", "S1": "1 Ag at 2.48 Å, 2 Hf at 2.56 Å and 2 Tl at 3.49 Å", "S2": "1 Hf at 2.51 Å, 3 Ag (2 at 2.63 and 1 at 2.65 Å) and 3 Tl (2 at 3.37 and 1 at 3.40 Å)", "S3": "3 Hf (1 at 2.61 and 2 at 2.62 Å) and 2 Tl at 3.20 Å"}, "lowest_mixture_of_other_formulas": [{"formula": "Tl2HfS3", "space_group": "P2_1/m", "share_of_atoms": 0.4, "formation_energy_eV_per_atom": -1.177, "structure_is_by_analogy": true}, {"formula": "HfS2", "space_group": "P-3m1", "share_of_atoms": 0.3, "formation_energy_eV_per_atom": -1.804, "structure_is_from": "the Materials Project"}, {"formula": "TlAg5S3", "space_group": "P6_3/mcm", "share_of_atoms": 0.3, "formation_energy_eV_per_atom": -0.2, "structure_is_from": "our own calculations"}], "energy_above_that_mixture_meV_per_atom": 9}, "notes_on_the_results": {"notes": ["Through its 7 S, Tl shares faces with 2 Tl and 1 Hf, edges with 2 Tl, 3 Ag and 1 Hf, and corners with 5 Ag and 8 Hf. Through its 4 S, Ag shares edges with 3 Tl, 2 Ag and 2 Hf, and corners with 5 Tl, 2 Ag (Ag–S–Ag 92°) and 1 Hf. Through its 6 S, Hf shares a face with 1 Tl, edges with 1 Tl, 2 Ag and 4 Hf, and corners with 8 Tl and 1 Ag.", "The formation energy is relative to hcp Tl, fcc Ag, hcp Hf and orthorhombic S₈.", "No moments survive from a start with parallel spins.", "The band gap is indirect, from Γ to the zone-boundary point k = (0, 0, 0.5). The least direct gap lies at a point near k = (0, 0, 0.22). Here k is in the reciprocal axes of the conventional cell."]}, "run_times": {"relaxation_and_ground_state": ["The learned potential PET-MAD, first guess at the structure, which DFT may not use (12 atoms): 9 s on 4 vCPUs (AMD EPYC).", "Our DFT code, r²SCAN single point, 2 runs (12 atoms): 9 s (24 k-points) and 36 s (36 k-points, spin-polarised) on 4 vCPUs (Intel Xeon).", "Our DFT code, r²SCAN relaxation (12 atoms, 36 k-points, 9 steps): 46 s on 4 vCPUs (Intel Xeon).", "Our DFT code, r²SCAN relaxation (12 atoms, 140 k-points, 3 steps): 15 s on 16 vCPUs (Intel Xeon).", "Our DFT code, r²SCAN single point with band energies (12 atoms, 36 k-points, bands at 83 k-points): 12 s on 16 vCPUs (Intel Xeon).", "Our DFT code, r²SCAN single point with band energies (12 atoms, 36 k-points, bands at 45 k-points): 24 s on 4 vCPUs (Intel Xeon).", "Our DFT code, r²SCAN+SOC single point with band energies (12 atoms, 24 k-points, bands at 13 k-points): 11 s on 16 vCPUs (Intel Xeon).", "Together these used 18 vCPU-minutes."]}}